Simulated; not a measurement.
{"material": "amorphous SiO₂/largely crystalline HfO₂ with an oxide layer of 75% P and 25% Ba", "family": "dipole layers between amorphous silica and largely crystalline hafnia", "design": {"dopant": "P", "codopant": "Ba", "share": 25}, "added_cations_1e14_per_cm2": {"Ba": 1.81, "P": 5.44}, "method": "Learned potentials made this structure. NEP89 quenched the two films, and PET-MAD relaxed them, and then, with every mass set to 25 u, melted the middle of the stack at 5000 K, held it at 3200 K for 4.5 ps, cooled it to 1400 K in 9 ps and then to 100 K, and relaxed it. r²SCAN at 500 eV (PAW, Γ point, dipole correction) then relaxed it for up to 12 steps, towards 0.12 eV/Å. Atoms tagged 0 stayed where the potentials put them, and those tagged 2 moved as one body. The undoped stacks' and crystalline oxides' values were calculated beforehand in the DFT code, with the same PAW files. A threshold shift is the vacuum step of a blank, which is the same stack with a layer of HfO₂, less this stack's. In trials with P alone, no chain of bonds joined the silica to the hafnia in 3 of 16 cells. The shift of such a cell is that of two separate faces with the oxide between them, and not of a bonded gate stack.", "check_against_measurements": "This method missed its check: for six elements, differences between mean shifts were 0.32 V off, where 0.25 was allowed and predicting no change gives 0.44. That supports a large change's direction, and not its size. The other quantities are unchecked. No measured shift was compared for Ba. No measured shift was compared for P.", "limits": "There is no silicon channel, gate metal or fixed charge, and the layer was put at the interface by hand. The potentials have no explicit long-range electrostatics. PET-MAD's energies favour large dipoles more than r²SCAN's do, so it probably exaggerates differences between layers. The slab's free faces can set its gap. The melt's height is fixed by an assumed volume for each oxide, which the added thickness mostly repeats.", "note": "This is one small glass. Its step scatters from glass to glass by 0.6 to 1.2 V, depending on the layer, so only the mean of many is a prediction. A state's shares are as the DFT code divides it among the atoms, and another division would give other shares.", "zero_of_the_shifts": "The blank only adds HfO₂ to HfO₂, which should shift nothing, yet its vacuum step lies 0.26 ± 0.05 V from that of the stack with no layer, for an unknown cause. So the zero of these shifts is unsure by about that much, and those from the blank were mostly more negative than the measured ones.", "threshold_shift_of_all_cells_V": {"mean": -0.817, "standard_error": 0.097, "cells": 127, "mean_from_the_stack_with_no_layer": -0.553}, "r2SCAN": {"vacuum_step_hafnia_less_silica_eV": -0.947, "slab_gap_eV": 4.37, "highest_filled_state_shares": {"O": 0.93, "Si": 0.03, "Hf": 0.01, "P": 0.0, "Ba": 0.02}, "lowest_empty_state_shares": {"O": 0.38, "Si": 0.0, "Hf": 0.61, "P": 0.0, "Ba": 0.0}, "threshold_shift_V": -0.069, "largest_force_left_eV_per_angstrom": 0.115, "dopants": {"Ba": {"effective_coordination_number": 4.89, "oxygen_bond_angstrom": 2.701, "share_of_its_oxygens_on_Si": 0.55, "share_of_its_oxygens_on_Hf": 0.27}, "P": {"effective_coordination_number": 3.93, "oxygen_bond_angstrom": 1.539, "share_of_its_oxygens_on_Si": 0.04, "share_of_its_oxygens_on_Hf": 0.83}}, "Si_O_Si_bridges": 46, "oxygens_on_one_Si": 4, "O_O_bonds": 0}, "structure_from_the_learned_potentials": {"cell_angstrom": [10.5, 10.5, 30.0], "elements": "O Si O O O Si Si Si Si O O Si O O O O Si O O O O O O Si O Si O O O O O Si O O O O Si O O Si O O Si O Si Si O O O Si Si Si Si O Si Si O Si O O O Si Si O O O O O O O O O O Hf O O O Hf Hf Hf O O O Hf O O O O Hf Hf Hf Hf O Hf Hf O O O O O Hf Hf O O O Hf Hf Hf O O O O O O O Hf O O O O O O O Hf O O Hf Hf Hf O O Hf O O O O Hf O O O O O O Hf P O O Ba O O O O O O O O Ba O P O O P P P O O O P O", "tags": "1001110111111100000110001101011101111010101110000101000111010000011100012222111221212111111121221122212122212222111211122112121221112211221122121111111111111111111111111", "positions_angstrom": [[4.516, 9.367, 11.833], [4.524, 10.298, 5.711], [1.972, 4.996, 6.257], [3.455, 0.078, 9.803], [2.238, 3.052, 10.277], [4.727, 2.371, 13.218], [3.104, 3.962, 6.827], [0.733, 6.296, 11.48], [5.81, 8.906, 10.976], [1.016, 8.795, 9.88], [0.102, 5.262, 12.599], [0.832, 9.076, 11.469], [3.812, 1.24, 12.425], [7.377, 2.87, 10.215], [4.598, 0.019, 7.349], [3.506, 0.895, 5.048], [0.924, 6.164, 6.722], [7.426, 4.479, 6.104], [9.435, 8.549, 8.421], [3.186, 6.15, 12.948], [7.125, 9.754, 11.382], [1.912, 10.171, 6.653], [0.801, 6.593, 8.292], [9.848, 1.529, 6.055], [1.128, 7.692, 12.258], [9.059, 5.08, 13.132], [3.828, 8.836, 5.487], [8.584, 1.317, 12.003], [4.62, 3.964, 6.16], [3.757, 3.634, 12.915], [1.771, 5.567, 10.515], [0.034, 7.664, 9.202], [3.237, 8.404, 8.006], [6.189, 2.346, 12.516], [8.14, 6.323, 12.724], [5.786, 5.212, 12.679], [3.454, 0.006, 11.439], [7.57, 10.186, 7.304], [8.532, 3.739, 12.421], [2.565, 8.672, 6.531], [9.837, 9.606, 11.803], [9.697, 3.078, 6.462], [7.593, 2.589, 11.79], [6.089, 7.431, 11.425], [6.814, 6.086, 11.806], [2.15, 1.126, 5.931], [9.974, 0.565, 7.368], [9.91, 5.659, 6.338], [6.497, 2.114, 6.691], [2.865, 4.459, 9.878], [7.138, 0.727, 6.121], [8.571, 10.414, 11.203], [8.919, 4.444, 6.81], [8.658, 4.427, 8.429], [4.135, 9.626, 8.634], [7.327, 4.25, 9.343], [5.449, 9.017, 9.398], [4.178, 5.119, 12.329], [6.092, 4.233, 8.306], [1.894, 10.236, 11.896], [2.488, 2.455, 6.827], [8.942, 10.105, 8.187], [6.124, 3.7, 6.763], [1.508, 7.546, 6.048], [8.492, 1.073, 5.276], [7.262, 5.438, 10.404], [8.797, 0.243, 9.65], [10.005, 6.807, 10.486], [3.309, 4.565, 8.292], [6.03, 0.002, 5.175], [0.724, 1.404, 5.198], [4.202, 4.918, 10.698], [3.612, 2.671, 23.134], [5.362, 3.788, 23.415], [0.116, 5.198, 22.933], [5.356, 5.158, 24.884], [1.767, 6.453, 20.371], [7.297, 10.259, 20.748], [7.088, 6.166, 20.712], [7.115, 1.204, 24.525], [7.113, 10.448, 22.943], [8.986, 0.938, 20.715], [1.861, 10.408, 24.897], [4.816, 3.222, 16.644], [7.11, 7.922, 23.126], [5.176, 9.633, 21.165], [1.904, 9.311, 21.326], [0.429, 2.218, 17.615], [3.467, 0.343, 17.26], [3.102, 0.416, 20.916], [0.055, 5.193, 20.857], [1.862, 4.025, 17.624], [3.601, 5.198, 22.934], [9.985, 2.354, 19.704], [8.866, 3.786, 23.418], [8.859, 5.161, 24.885], [1.822, 4.08, 21.413], [5.383, 3.992, 21.106], [8.868, 10.409, 24.895], [5.363, 10.409, 24.898], [5.36, 9.039, 23.425], [3.427, 5.11, 20.747], [3.609, 10.447, 22.941], [3.052, 2.274, 17.288], [0.115, 2.671, 23.136], [3.606, 6.45, 24.519], [1.863, 3.789, 23.422], [0.07, 9.903, 20.594], [0.114, 10.449, 22.937], [0.109, 7.923, 23.129], [5.366, 2.351, 24.945], [1.855, 7.602, 24.949], [9.273, 3.637, 21.155], [4.859, 6.589, 20.602], [1.234, 1.198, 20.46], [3.614, 1.202, 24.525], [3.212, 4.516, 18.968], [6.874, 8.015, 20.107], [8.985, 6.38, 20.895], [1.865, 2.351, 24.952], [5.36, 7.599, 24.947], [7.259, 10.268, 18.74], [5.486, 3.129, 18.722], [7.108, 6.452, 24.514], [6.367, 1.683, 20.615], [7.105, 5.197, 22.929], [4.901, 8.33, 19.592], [8.861, 9.039, 23.421], [0.115, 1.2, 24.525], [0.398, 4.142, 19.162], [3.692, 10.232, 19.104], [7.28, 0.433, 17.006], [7.117, 2.672, 23.131], [8.856, 7.601, 24.946], [5.404, 1.115, 17.037], [9.033, 4.695, 14.706], [1.858, 9.039, 23.422], [3.608, 7.922, 23.135], [4.878, 2.317, 14.8], [3.454, 4.592, 16.331], [1.859, 5.159, 24.896], [8.864, 2.352, 24.952], [8.888, 9.086, 21.348], [0.108, 6.453, 24.519], [0.108, 0.742, 17.271], [3.056, 7.796, 18.75], [0.622, 4.487, 15.98], [2.57, 6.876, 15.22], [4.087, 9.399, 15.963], [6.647, 9.438, 15.861], [8.368, 2.91, 18.321], [8.961, 5.133, 17.147], [10.144, 0.21, 18.646], [1.384, 0.051, 16.759], [7.298, 5.144, 18.944], [5.49, 8.249, 17.671], [1.225, 2.618, 12.329], [5.287, 7.314, 15.305], [5.401, 8.521, 16.152], [0.584, 8.314, 19.23], [9.338, 0.646, 16.388], [7.798, 4.244, 17.81], [1.656, 7.253, 18.993], [9.88, 5.371, 15.865], [10.15, 6.787, 15.558], [3.923, 2.186, 20.43], [1.334, 6.276, 17.868], [5.35, 2.695, 20.155], [6.789, 3.989, 16.692]]}, "structure_after_r2SCAN": {"cell_angstrom": [10.5, 10.5, 30.0], "elements": "O Si O O O Si Si Si Si O O Si O O O O Si O O O O O O Si O Si O O O O O Si O O O O Si O O Si O O Si O Si Si O O O Si Si Si Si O Si Si O Si O O O Si Si O O O O O O O O O O Hf O O O Hf Hf Hf O O O Hf O O O O Hf Hf Hf Hf O Hf Hf O O O O O Hf Hf O O O Hf Hf Hf O O O O O O O Hf O O O O O O O Hf O O Hf Hf Hf O O Hf O O O O Hf O O O O O O Hf P O O Ba O O O O O O O O Ba O P O O P P P O O O P O", "tags": "1001110111111100000110001101011101111010101110000101000111010000011100012222111221212111111121221122212122212222111211122112121221112211221122121111111111111111111111111", "positions_angstrom": [[4.508, 9.296, 11.817], [4.524, 10.298, 5.711], [1.972, 4.996, 6.257], [3.44, 0.051, 9.801], [2.221, 3.018, 10.291], [4.8, 2.221, 13.175], [3.104, 3.962, 6.827], [0.748, 6.234, 11.44], [5.819, 8.854, 10.973], [1.011, 8.769, 9.889], [0.122, 5.159, 12.512], [0.824, 9.011, 11.485], [3.795, 1.167, 12.4], [7.432, 2.85, 10.17], [4.598, 0.019, 7.349], [3.506, 0.895, 5.048], [0.924, 6.164, 6.722], [7.426, 4.479, 6.104], [9.435, 8.549, 8.421], [3.241, 6.017, 12.944], [7.12, 9.729, 11.368], [1.912, 10.171, 6.653], [0.801, 6.593, 8.292], [9.848, 1.529, 6.055], [1.129, 7.615, 12.241], [9.115, 4.99, 13.136], [3.828, 8.836, 5.487], [8.617, 1.275, 11.984], [4.62, 3.964, 6.16], [3.864, 3.525, 12.975], [1.815, 5.56, 10.471], [0.026, 7.654, 9.202], [3.237, 8.404, 8.006], [6.194, 2.218, 12.368], [8.193, 6.251, 12.78], [5.851, 5.112, 12.644], [3.44, -0.069, 11.43], [7.57, 10.186, 7.304], [8.485, 3.693, 12.436], [2.565, 8.672, 6.531], [9.822, 9.527, 11.81], [9.697, 3.078, 6.462], [7.622, 2.536, 11.739], [6.138, 7.393, 11.456], [6.872, 6.046, 11.838], [2.15, 1.126, 5.931], [9.974, 0.565, 7.368], [9.91, 5.659, 6.338], [6.497, 2.114, 6.691], [2.874, 4.403, 9.879], [7.138, 0.727, 6.121], [8.58, 10.364, 11.204], [8.919, 4.444, 6.81], [8.658, 4.427, 8.429], [4.135, 9.626, 8.634], [7.335, 4.246, 9.342], [5.443, 8.992, 9.396], [4.246, 4.997, 12.327], [6.092, 4.233, 8.306], [1.895, 10.156, 11.916], [2.488, 2.455, 6.827], [8.942, 10.105, 8.187], [6.124, 3.7, 6.763], [1.508, 7.546, 6.048], [8.492, 1.073, 5.276], [7.305, 5.43, 10.409], [8.806, 0.221, 9.655], [10.01, 6.763, 10.463], [3.309, 4.565, 8.292], [6.03, 0.002, 5.175], [0.724, 1.404, 5.198], [4.23, 4.787, 10.703], [4.086, 2.01, 23.002], [5.836, 3.127, 23.283], [0.589, 4.537, 22.801], [5.83, 4.498, 24.752], [2.247, 5.827, 20.266], [7.776, 9.62, 20.604], [7.575, 5.565, 20.666], [7.589, 0.544, 24.392], [7.587, 9.787, 22.81], [9.445, 0.295, 20.51], [2.335, 9.748, 24.764], [5.206, 2.786, 16.593], [7.584, 7.261, 22.993], [5.592, 8.989, 21.003], [2.383, 8.67, 21.182], [0.908, 1.612, 17.467], [4.007, -0.171, 17.097], [3.64, -0.293, 20.76], [0.52, 4.55, 20.737], [2.26, 3.459, 17.466], [4.074, 4.538, 22.801], [10.499, 1.707, 19.553], [9.34, 3.126, 23.286], [9.333, 4.501, 24.753], [2.288, 3.452, 21.275], [5.841, 3.33, 21.005], [9.342, 9.748, 24.762], [5.837, 9.749, 24.766], [5.834, 8.379, 23.293], [3.912, 4.448, 20.606], [4.083, 9.786, 22.809], [3.51, 1.744, 17.165], [0.589, 2.011, 23.004], [4.08, 5.789, 24.386], [2.337, 3.128, 23.289], [0.554, 9.266, 20.436], [0.588, 9.788, 22.805], [0.582, 7.262, 22.996], [5.84, 1.691, 24.812], [2.329, 6.941, 24.816], [9.778, 2.976, 21.021], [5.341, 5.947, 20.442], [1.723, 0.532, 20.271], [4.088, 0.542, 24.392], [3.649, 3.866, 18.83], [7.362, 7.411, 20.005], [9.464, 5.755, 20.849], [2.339, 1.691, 24.82], [5.834, 6.938, 24.814], [7.602, 9.684, 18.59], [5.946, 2.47, 18.635], [7.581, 5.791, 24.382], [6.818, 1.029, 20.534], [7.579, 4.537, 22.797], [5.419, 7.679, 19.406], [9.334, 8.379, 23.289], [0.588, 0.54, 24.393], [0.843, 3.529, 19.026], [4.25, 9.625, 18.895], [7.775, -0.083, 16.892], [7.59, 2.012, 22.999], [9.33, 6.941, 24.813], [5.913, 0.63, 16.779], [9.267, 4.504, 14.673], [2.332, 8.379, 23.29], [4.082, 7.262, 23.002], [5.078, 2.005, 14.718], [3.818, 4.13, 16.234], [2.333, 4.499, 24.763], [9.338, 1.692, 24.819], [9.376, 8.463, 21.21], [0.582, 5.793, 24.386], [0.6, 0.136, 17.096], [3.529, 7.181, 18.629], [0.921, 3.963, 15.82], [2.961, 6.534, 15.346], [4.626, 8.81, 15.902], [7.172, 8.881, 15.797], [8.824, 2.311, 18.127], [9.382, 4.637, 17.135], [10.615, -0.43, 18.451], [1.896, -0.521, 16.581], [7.767, 4.49, 18.944], [6.018, 7.489, 17.493], [1.314, 2.572, 12.435], [5.826, 6.794, 15.069], [5.948, 7.921, 16.01], [1.06, 7.682, 19.096], [9.847, 0.069, 16.192], [8.239, 3.682, 17.734], [2.139, 6.626, 18.9], [10.252, 4.954, 15.836], [10.607, 6.373, 15.663], [4.373, 1.536, 20.334], [1.803, 5.653, 17.777], [5.804, 2.035, 20.063], [7.195, 3.534, 16.633]]}, "run_times": ["melt and quench of 2 cells with the learned potential PET-MAD, 64 runs (169 atoms): 2,009 to 7,471 s each on 4 vCPUs (AMD EPYC, Intel Xeon).", "r²SCAN relaxation, 128 runs (169 atoms): 152 to 1,384 s each on 16 vCPUs (AMD EPYC, Intel Xeon).", "HSE06 single point, 4 runs (169 atoms): 619 to 763 s each on 16 vCPUs (AMD EPYC)."]}